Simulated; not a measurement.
{"formula": "Bi2Te2Se", "space_group": "R-3m", "property": "point defect", "of": {"defect": "interstitial Te"}, "method": {"name": "HSE06 supercell at one k-point, with the atoms held where r²SCAN+rVV10 left them after a search in PBEsol, and corrected for its size", "program": "VASP 6.6.1, with our DFT code for the band gap and the permittivities, and pydefect 0.10.1 for the correction", "known_error": "This sort of defect wasn't checked systematically, but donors' levels deeper than 0.1 eV were 0.3 eV from measured ones on average, and anion vacancies' 0.5 eV."}, "notes": ["Charges from +4 to −2 were calculated, in a supercell of 50 atoms whose images lie 11.4 Å apart. There, at one mean-value k-point, away from Γ, VASP relaxed 34 defect structures with PBEsol, and then, with r²SCAN+rVV10, the best at each charge that the defect held. A relaxation stops, often at its first step in the second functional, once it is predicted to gain under 4 meV more in the first or 8 meV in the second, and that gain is counted. One that runs out of steps may have up to 50 meV left. The size correction (after Kumagai and Oba) uses a static permittivity of 18 to 83 by axis.", "Each charge's spin was chosen in PBEsol, at a k-point that splits degenerate levels, so a higher one may be the true one. Only its likeliest places were calculated, so a lower one may have been missed. Only the nearest neighbours are listed, so longer bonds may be left out.", "The remaining notes are on the crystal's structure and ground state.", "The ground state's two gaps alone don't show whether spin–orbit coupling has inverted the bands.", "Without spin–orbit coupling, the gap in r²SCAN+rVV10 of a compound of Pb, Bi or Po can be far wider than the real one, as it is in PbTe and Bi₂Te₃.", "With spin–orbit coupling a gap in r²SCAN+rVV10 is usually too narrow, unless the bands are inverted, so it needn't be nearer the real one than the gap without."], "caution": "Some of these results are doubtful; see the notes after them.", "values": {"host_band_gap_eV": 0.71, "stable_charges": null, "transition_levels": [{"charges": "+4/+1", "above_valence_band_eV": null, "below_conduction_band_eV": null}, {"charges": "+1/0", "above_valence_band_eV": 0.43, "below_conduction_band_eV": 0.27}]}, "structure": {"cell": {"a": 4.303, "c": 30.935}, "sites": [["Bi", "6c", 0, 0, 0.3931], ["Te", "6c", 0, 0, 0.2168], ["Se", "3a", 0, 0, 0]], "relaxed_in": "r²SCAN+rVV10", "starting_structure": "a calculated one from the Materials Project"}, "ground_state": {"method": "r²SCAN+rVV10", "program": "our DFT code", "energy_above_hull_meV_per_atom": 0, "magnetic_order": "none"}, "notes_on_the_results": {"notes": ["VASP then ran HSE06 on five of the defect's structures and on the perfect cell, with the atoms held. Those are the states that were stable in r²SCAN or might become so, and the hybrid hasn't tested any other charge. The valence-band top is the perfect cell's highest level, moved by r²SCAN's step from its k-point to the true top, and the gap of 0.7 eV is HSE06's by our DFT code. These values leave out spin–orbit coupling, which narrows the ground state's gap by 0.31 eV.", "The study in r²SCAN has these doubts. The closed shell at a charge of +2 came out unstable beside a stable open one, from whose structure it wasn't started. So a lower form or spin of it may have been missed, and its energy and levels aren't settled. That charge may be the lowest in mid-gap, so the energy there isn't settled. The hybrid ran only on its structures, so a level beside a charge of +2 isn't settled here either.", "As the Fermi level rises through the gap, the defect's charge seems to go from +4 to +1, then 0. (+4/+1) isn't settled, and came out 0.42 eV above the valence-band top and 0.29 eV below the conduction-band bottom. It takes more than one electron at once (negative U), and there the charge +3 lies 0.23 eV higher and +2 lies 0.12 eV higher. (+1/0) lies 0.43 eV above the valence-band top and 0.27 eV below the conduction-band bottom. No negative state was found to be stable in the gap.", "Counting from the valence-band top, the study from r²SCAN+rVV10's energies, in the same gap, has (+4/+1) at 0.39 eV; (+1/0) at 0.43 eV. Not all of that study's levels are settled.", "At a charge of 0, it has 3 Te at 2.75 to 3.31 Å and 1 Bi at 2.90 Å, and one Te atom has moved 1.4 Å away from it. At a charge of +1, with one unpaired electron and 41% of the atoms' spin on one Te, it has 1 Te at 2.69 Å and 1 Bi at 2.95 Å, and one Te atom has moved 1.1 Å away from it. At a charge of +4, it has 6 Te at 3.00 Å and 2 Bi at 3.64 Å.", "Not every starting structure settled in the search for a distortion that traps an electron at a charge of +2, so a lower state at a charge of +1 may have been missed."]}, "run_times": {"this_property": ["Our DFT code, r²SCAN single point, 2 runs (5 atoms): 3 s (64 k-points) and 4 s (338 k-points) on 4 vCPUs (AMD EPYC).", "Our DFT code, r²SCAN single point with band energies, 3 runs (5 atoms): from 6 s (147 k-points, bands at 3 k-points) to 7 s (147 k-points, bands at 88 k-points) on 4 vCPUs (AMD EPYC), summing to 19 s.", "Our DFT code, HSE06 single point with band energies (5 atoms, 100 k-points, bands at 4 k-points): 6.5 min on 16 vCPUs (AMD EPYC).", "Our DFT code, r²SCAN DFPT Γ-point phonons, permittivity and Born charges with their ground state (5 atoms, 338 k-points, further k-points of its own for the field's response): 79 s on 16 vCPUs (AMD EPYC).", "pydefect, finite-size charge corrections, 35 runs: 2 to 4 s each on 4 vCPUs, summing to 97 s.", "Its runs, timed or not, include those on the perfect crystal, and the semilocal search for the defect's structures."]}}